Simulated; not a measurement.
{"formula": "YCuZnAs2", "space_group": "P3m1", "property": "dielectric response", "method": {"name": "r²SCAN perturbation theory, at 0 K", "program": "dft"}, "notes": ["Our six compounds of Cu had electronic permittivities 15 to 38% too high.", "The indices and the reflectance, at normal incidence, hold well below the gap and above the vibrations, and the polarisability is by Clausius and Mossotti's relation. A single permittivity is a mean over directions, and the single index and the reflectance follow from the mean electronic permittivity. The principal indices are listed lowest first, and the birefringence is their spread.", "Tensors have x along a and y in the plane of a and b, and a Born tensor is that of the atom at its site's listed position, with a row for each direction of the field. An element's sites are numbered in the structure's order.", "The listed frequencies are harmonic, at Γ and transverse, with each degenerate set given once. Stability away from Γ wasn't calculated.", "The static permittivity is for a cell that keeps its shape, so it leaves out any part from a piezoelectric strain."], "caution": "Some of these results are doubtful; see the notes after them.", "values": {"static_permittivity": 26.9, "electronic_permittivity": 16.9, "ionic_permittivity": 10.0, "refractive_index": 4.12, "principal_refractive_indices": [4.072, 4.072, 4.202], "birefringence": 0.129, "reflectance_below_the_gap": 0.371, "electronic_polarisability_Å3_per_formula_unit": 19.6, "static_permittivity_tensor": [[26.0, 0, 0], [0, 26.0, 0], [0, 0, 28.8]], "electronic_permittivity_tensor": [[16.6, 0, 0], [0, 16.6, 0], [0, 0, 17.7]], "born_charges_e": [{"site": "Y", "mean": 4.18}, {"site": "Cu", "mean": 0.57, "tensor": [[0.51, 0, 0], [0, 0.51, 0], [0, 0, 0.7]]}, {"site": "Zn", "mean": 2.25, "tensor": [[2.1, 0, 0], [0, 2.1, 0], [0, 0, 2.54]]}, {"site": "As1", "mean": -3.71, "tensor": [[-3.74, 0, 0], [0, -3.74, 0], [0, 0, -3.66]]}, {"site": "As2", "mean": -3.29, "tensor": [[-3.06, 0, 0], [0, -3.06, 0], [0, 0, -3.77]]}], "infrared_active_frequencies_cm-1": [65, 97, 120, 162, 188, 190, 202, 218], "permittivity_that_each_adds": [0.0, 0.07, 1.34, 2.52, 4.86, 0.65, 0.08, 0.48], "other_optical_frequencies_cm-1": [], "highest_polar_longitudinal_frequency_cm-1": 238}, "structure": {"cell": {"a": 4.092, "c": 6.717}, "sites": [["Y", "1a", 0, 0, 0], ["Cu", "1b", "1/3", "2/3", 0.3427], ["Zn", "1c", "2/3", "1/3", 0.6059], ["As", "1b", "1/3", "2/3", 0.731], ["As", "1c", "2/3", "1/3", 0.2377]], "relaxed_in": "r²SCAN", "starting_structure": "a calculated one from the Materials Project"}, "ground_state": {"method": "r²SCAN", "program": "dft", "energy_above_hull_meV_per_atom": 9, "magnetic_order": "none"}, "notes_on_the_results": {"notes": ["The k-mesh may be coarse for the vibrations. It wasn't refined further, since a small error in their forces would change the static permittivity by under 4%.", "The least direct gap is only 0.78 eV in r²SCAN, whose gaps are usually too narrow, so the electronic permittivity and the figures that grow with it may be too large. In our tests r²SCAN's ε∞ was 7% above measurement in GaAs, but 29% in Cu₂O, whose band edge has d states.", "Of the 10.0 that the ions add to the mean permittivity, 4.86 comes from the vibration at 188 cm⁻¹ (kinetic energy 58% As, 26% Zn and 11% Y), 2.52 from that at 162 cm⁻¹ (65% As and 28% Zn) and 1.34 from that at 120 cm⁻¹ (59% Y and 31% Cu). The polar vibrations' mean frequency, weighted by what each adds and taken over inverse squares, is 167 cm⁻¹.", "The lowest optical vibration's kinetic energy is 36% As, 34% Zn and 29% Cu, and the highest one's 78% As and 21% Zn.", "With so narrow a gap the electronic permittivity can be far off.", "The remaining notes are on the crystal's structure and ground state.", "In r²SCAN, a gap as narrow as this crystal's is often half the real one, or less."], "on_the_method": {"known_error": "In our tests against measurements, in r²SCAN, electronic permittivities over 5, in transition metals' compounds, were typically 16% too high (12 crystals), and static ones from 20 to 40 were 16% off (20, mostly measured at room temperature)."}}, "run_times": {"this_property": ["r²SCAN DFPT Γ-point phonons, permittivity and Born charges with their ground state (5 atoms, 450 k-points, 1,536-point k-mesh for the density and further k-points of its own for the field's response): 1.7 min on 16 vCPUs (AMD EPYC)."]}}